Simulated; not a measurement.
{"formula": "LaCu2Ga2", "space_group": "P4/nmm", "property": "optical response and colour of a metal", "method": {"name": "r²SCAN", "program": "dft", "known_error": "In our tests on 21 metals, its reflectance near 633 nm missed the measured one by 4 percentage points in the median, but by 19 to 28 in copper, TiN and AuAl₂, and in an earlier test by 38 in VN."}, "notes": ["The spectrum is that of independent particles, without local fields or spin–orbit coupling. The free electrons' damping isn't calculated, but taken as 0.1 eV. The transitions between bands are smeared by 0.1 eV, and their lifetimes, which would smooth peaks and dips, are left out.", "A reflectance is a flat surface's at normal incidence, and the colour is that of its mirror reflection in daylight. They and ε are means over polarisations. The film is free-standing and has that mean ε, and the sunlight is AM1.5G. The sphere is far smaller than the wavelength, and a value for a range is a mean over photon energy.", "r²SCAN puts the filled d bands of Cu too high, so any transitions from them begin too low, in a true metal by some tenths of an eV. r²SCAN misplaces the f levels of La, so the transitions from or to them are unreliable.", "The lowest plasmon is taken as the first energy at which ε₁ rises through zero with an ε₂ under 2, or under 5 if that zero is sharp. The strongest peak of energy loss can lie far higher. Over 8 eV ε₁ often grazes zero, so the plasmon can be many eV wide, and another zero could have counted. Its energy hasn't been tested against measurement."], "structure": {"origin_choice": 2, "cell": {"a": 4.283, "c": 9.991}, "sites": [["La", "2c", 0.25, 0.25, 0.2463], ["Cu", "2a", 0.75, 0.25, 0], ["Cu", "2c", 0.25, 0.25, 0.629], ["Ga", "2b", 0.75, 0.25, 0.5], ["Ga", "2c", 0.25, 0.25, 0.8754]], "relaxed_in": "r²SCAN", "starting_structure": "a calculated one from the Alexandria database"}, "values": {"unscreened_plasma_energy_of_free_electrons_eV": 4.97, "least_unscreened_plasma_energy_over_polarisations_eV": 4.3, "polarisation_of_plasmon_and_onset": "across c", "lowest_plasmon_eV": 13.3, "interband_onset_eV": null, "reflectance_percent": {"450 nm": 48, "550 nm": 53, "633 nm": 59, "650 nm": 62}, "permittivity_at_633_nm": {"ε1": -5.9, "ε2": 13}, "interband_ε2": {"0.5 eV": 71, "0.75 eV": 41, "1 eV": 30, "1.25 eV": 24, "1.5 eV": 18, "2 eV": 12, "3 eV": 8.0, "5 eV": 8.3}, "plasmonic_quality_−ε1/ε2_at_633_nm": 0.47, "colour_CIELAB": {"L*": 78, "a*": 3, "b*": 5, "C*": 6}, "sunlight_absorbed_by_an_opaque_piece_percent": 36, "daylight_through_a_10_nm_film_percent": 33, "width_of_hyperbolic_range_eV": 0.0, "absorption_of_a_small_sphere_in_water_um2_per_um3": {"400 to 700 nm": 24, "700 to 1350 nm": 5.2}, "mean_interband_ε2_from_800_to_2500_nm": 34}, "ground_state": {"method": "r²SCAN", "program": "dft", "energy_above_hull_meV_per_atom": 14, "magnetic_order": "none"}, "notes_on_the_results": {"notes": ["The free electrons' plasma energy is 4.97 eV (5.3 across c and 4.3 along c). The plasmon is given for light polarised across c, where the crystal conducts best. That polarisation's ε₁ first rises through zero at 3.33 eV, but with an ε₂ of 6.5 that is too damped to count as a plasmon. The lowest zero that is sharp, or has little loss, is the plasmon at 13.30 eV.", "Up to 8 eV, the mean ε₂ of the transitions between bands has a local peak of 11 at 4.2 eV. For light polarised across c, the ε₂ of the transitions between bands is already over 1 at 0.3 eV, the lowest energy that is looked at, so no onset is given. A clear window, in which it stays under 1 just above the plasmon, is looked for only where the plasmon lies under 5 eV.", "At 633 nm, depending on the polarisation, it reflects 57% across c and 63% along c, a contrast of 6 points.", "Between 0.5 and 5 eV, a small sphere of it in water absorbs with its most prominent peak at 3.12 eV, where its cross-section for each volume is 41 μm² per μm³ and ε is −2.2 + 6.5i for the polarisation that absorbs most. By 5 eV that cross-section has risen further, to 61. The sphere's plasmon needs ε₁ near −3.5 and a small ε₂.", "From 2.31 eV to 3.33 eV, ε₁ is negative for one polarisation and positive for another, and that is the widest of several such stretches. But to count as hyperbolic it has to be larger in size than ε₂ in both, and no such range is 0.05 eV wide. Within that stretch it comes nearest at 3.12 eV, where ε is −2.2 + 6.5i across c and 2.5 + 10i along c."]}, "run_times": {"this_property": ["r²SCAN single point with independent-particle optics (10 atoms, 294 k-points, 147-point k-mesh for the optics, 156 bands, k·p interpolation between the k-points): 63 s on 4 vCPUs (Intel Xeon)."]}}